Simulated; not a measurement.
{"formula": "Pt2GaSn", "space_group": "P2_1/m", "property": "Mössbauer parameters", "of": {"nucleus": "119Sn"}, "method": {"name": "r²SCAN", "program": "dft", "known_error": "In our tests its isomer shifts missed 27 measured ones by 0.12 mm/s on average, and its splittings were typically a quarter off, and too large for tin(II)."}, "notes": ["The parameters are for atoms at rest. Velocities are for the γ ray of 23.87 keV. The splitting has the sign of eQVzz, for the excited level's tabulated quadrupole moment Q of −132 mb (Stone, IAEA, INDC(NDS)-0833, 2021).", "The isomer shift is against CaSnO₃ or SnO₂, from the density at the nucleus by a straight line that is fitted to the measured shifts of 27 sites. How well it ranks similar crystals hasn't been tested.", "Spin–orbit coupling is left out, which can move the gradients at and beside Pt and Sn. In our tests it moved some heavy elements' by next to nothing, and Bi's in Bi₂Se₃ by over half."], "structure": {"cell": {"a": 4.042, "b": 5.49, "c": 6.61, "beta": 96.42}, "sites": [["Pt", "4f", 0.2052, 0.0014, 0.2214], ["Ga", "2e", 0.6793, 0.25, 0.0928], ["Sn", "2e", 0.2605, 0.25, 0.5855]], "relaxed_in": "r²SCAN", "starting_structure": "a calculated one from the Alexandria database"}, "values": {"sites": {"Sn": {"isomer_shift_mm_per_s": 1.76, "quadrupole_splitting_mm_per_s": -0.67, "Vzz_1e21_V_per_m2": 7.9, "asymmetry": 0.41, "Vzz_axis": "along b"}}}, "ground_state": {"method": "r²SCAN", "program": "dft", "energy_above_hull_meV_per_atom": 9, "magnetic_order": "none"}, "notes_on_the_results": {"notes": ["By Löwdin's projections, Sn's valence shell holds 1.45 s and 2.50 p electrons, of which the p orbital along the axis of Vzz holds 0.78 electrons, and the two across it 0.86 each on average. These counts move charge from anions to cations, so they compare only between sites with like neighbours, and to about 0.03 electron. In our tests an imbalance of under 0.2 electron followed the gradient poorly. In a few test crystals an s electron was worth about +3.6 mm/s of shift, and a p electron −0.4."]}, "run_times": {"this_property": ["r²SCAN single point with electric field gradients, 2 runs (8 atoms): 18 s (1,248 k-points) and 29 s (2,700 k-points) on 16 vCPUs (AMD EPYC).", "r²SCAN single point (8 atoms, 624 k-points): 16 s on 16 vCPUs (AMD EPYC).", "Together these used 17 vCPU-minutes."]}}